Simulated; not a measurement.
{"formula": "Ba2AuAl", "space_group": "R3m", "property": "Mössbauer parameters", "of": {"nucleus": "197Au"}, "method": {"name": "r²SCAN+rVV10", "program": "dft", "known_error": "Those of linear gold(I) were 11 to 38% too small, and those of square-planar gold(III) up to 1.9 mm/s off, most of all where the measured one is near zero. These runs use the DFT code's usual PAW data, as the ground state did."}, "notes": ["The hyperfine field rests on the calculated magnetic order, leaves out its orbital and dipolar parts, which can be as large, and isn't given as a value. It has hardly been tested at this nucleus, and may be several times off.", "Spin–orbit coupling is left out, which can move the gradients at and beside Au. In our tests it moved some heavy elements' by next to nothing, and Bi's in Bi₂Se₃ by over half.", "The gradients are those of the magnetic state, whose order, uneven filling of the orbitals or slight distortion can give a site a gradient or an asymmetry that the structure's symmetry forbids.", "The line was fitted to shifts from −1.47 to +2.45 mm/s, so one outside that range may be further off."], "caution": "The crystal's structure or ground state is in some doubt; see the notes after the results.", "structure": {"cell": {"a": 4.592, "c": 26.294}, "sites": [["Ba", "3a", 0, 0, 0], ["Ba", "3a", 0, 0, 0.1687], ["Au", "3a", 0, 0, 0.4176], ["Al", "3a", 0, 0, 0.7513]], "relaxed_in": "r²SCAN+rVV10", "starting_structure": "a calculated one from the Alexandria database"}, "values": {"sites": {"Au": {"isomer_shift_mm_per_s": null, "quadrupole_splitting_mm_per_s": 3.43, "Vzz_1e21_V_per_m2": 32.3, "asymmetry": 0, "Vzz_axis": "along c", "contact_hyperfine_field_T": null}}}, "ground_state": {"method": "r²SCAN+rVV10", "program": "dft", "energy_above_hull_meV_per_atom": 53, "magnetic_order": "ferromagnetic", "kind_of_order_is_decided_in_this_method": false}, "notes_on_the_results": {"notes": ["The parameters are for atoms at rest. Velocities are for the γ ray of 77.3 keV. The splitting has the sign of eQVzz, for the ground level's tabulated quadrupole moment Q of +547 mb (Stone, IAEA, INDC(NDS)-0833, 2021).", "At Au the isomer shift comes out as +5.60 mm/s.", "At Au the calculation gives a contact hyperfine field of +23.9 T, counted as positive along the crystal's net spin moment.", "By Löwdin's projections in the DFT code, Au's d orbitals hold 9.60 electrons, and dxy + dx²−y² − (dxz + dyz)/2 − dz² is −0.05, with z along the axis of Vzz. These counts move charge from anions to cations, so they compare only between sites with like neighbours, and to about 0.03 electron. A positive imbalance makes Vzz more positive, but uneven p orbitals, which aren't counted, often outweigh it.", "The isomer shift is against a source in Pt, from the density at the nucleus by a straight line that is fitted to the measured shifts of 12 sites. It misses those by nearly a fifth of their range, so the shift isn't given as a value.", "The remaining notes are on the crystal's structure and ground state.", "The magnetic order is undecided, since no order with opposed spins was tried. DFT often gives a metal weak moments that the real one lacks, so this one's may not be real."]}, "run_times": {"this_property": ["r²SCAN+rVV10 single point with electric field gradients (4 atoms, 6,912 k-points, spin-polarised): 2.2 min on 16 vCPUs (Intel Xeon).", "r²SCAN+rVV10 single point with electric field gradients on a coarser k-mesh as a check (4 atoms, 2,916 k-points, spin-polarised): 8.3 min on 4 vCPUs (Intel Xeon).", "r²SCAN+rVV10 single point (4 atoms, 1,350 k-points, spin-polarised): 48 s on 16 vCPUs (AMD EPYC).", "Together these used 81 vCPU-minutes."]}}